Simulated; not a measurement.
{"formula": "Sc2Ni3CuSi4", "space_group": "P-4m2", "property": "plasma frequency and Fermi velocity", "method": {"name": "r²SCAN", "program": "The DFT code and BoltzTraP2 26.3.1", "known_error": "In our tests on 28 metals, its plasma frequencies missed the measured ones by 13% in the median and were mostly too high, most of all in the magnets Fe and FeSn, at 1.7 and 2.6 times the measured."}, "notes": ["BoltzTraP2 interpolated the bands from 360 irreducible k-points. The sums over the Fermi surface are at 300 K, without spin–orbit coupling. The plasma frequency is Drude's, unscreened. All electrons are taken to have one mean free path λ, which isn't calculated. Correlations that make electrons heavier are left out."], "structure": {"cell": {"a": 3.801, "c": 9.55}, "sites": [["Sc", "2g", 0, 0.5, 0.2513], ["Ni", "1a", 0, 0, 0], ["Ni", "2g", 0, 0.5, 0.6291], ["Cu", "1b", 0.5, 0.5, 0], ["Si", "1c", 0.5, 0.5, 0.5], ["Si", "1d", 0, 0, 0.5], ["Si", "2g", 0, 0.5, 0.8605]], "relaxed_in": "r²SCAN", "starting_structure": "a calculated one from the Alexandria database"}, "values": {"plasma_frequency_eV": 5.23, "rms_fermi_velocity_1e5_m_per_s": 6.11, "resistivity_times_mean_free_path_1e-16_ohm_m2": 11.2, "lowest_plasma_frequency_eV": 4.59, "highest_plasma_frequency_eV": 5.52, "resistivity_times_mean_free_path_along_best_axis_1e-16_ohm_m2": 10.1, "resistivity_times_mean_free_path_along_worst_axis_1e-16_ohm_m2": 14.5}, "ground_state": {"method": "r²SCAN", "program": "dft", "energy_above_hull_meV_per_atom": 0, "magnetic_order": "none"}, "notes_on_the_results": {"notes": ["The plasma frequency is 5.52 eV in the ab plane and 4.59 along c, with a root mean square of 5.23. On their own k-mesh, these sums have 0.39 states per eV and atom at the Fermi level.", "The resistivity times λ is 10.1 × 10⁻¹⁶ Ω m² in the ab plane and 14.5 along c, with a harmonic mean of 11.2."]}, "run_times": {"this_property": ["r²SCAN single point with band energies (10 atoms, 300 k-points, bands at 72 k-points): 23 s on 4 vCPUs (AMD EPYC).", "r²SCAN single point with band energies, 4 runs (10 atoms, 300 k-points): from 13 s (bands at 147 k-points) to 18 s (bands at 320 k-points) on 16 vCPUs (AMD EPYC), summing to 61 s.", "BoltzTraP2, band interpolation and Boltzmann transport, 3 runs (10 atoms, 6 bands): from 5 s (72 irreducible k-points) to 6 s (360 irreducible k-points) on 4 vCPUs (Intel Xeon), summing to 16 s.", "Together these used 19 vCPU-minutes."]}}